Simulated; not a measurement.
{"formula": "HfS2", "space_group": "P-3m1", "property": "shifts of the vibrations at Γ with pressure", "method": {"name": "harmonic modes at Γ, from force constants by displacements in r²SCAN+rVV10, in cells with 2% less and more volume, with the shape and atoms relaxed", "program": "The DFT code, with our own scripts for the modes and their slopes", "known_error": "In our tests on 14 insulators without moments, half of 62 measured slopes, all under 10 cm⁻¹ per GPa, were met within 0.4, and nine in ten within 1.1."}, "notes": ["A Grüneisen parameter is −d ln ν/d ln V, and a slope is that times the frequency over the bulk modulus, both at zero pressure and 0 K.", "In our tests, two codes' Grüneisen parameters differed by up to 0.15 for lines above 170 cm⁻¹, and mostly by up to 0.4 for those from 90 to 150, and none under 90 was compared. For a line near 90 cm⁻¹ that pressure softens fast, they were −5.9 and −4.4.", "Polar modes are taken at their transverse frequencies.", "The values leave out spin–orbit coupling.", "The remaining notes are on the crystal's structure and ground state.", "A crystal with this formula and space group has been made, but this one began from another, predicted structure, and needn't have the same arrangement of atoms.", "The gap in r²SCAN+rVV10 is typically 20 to 30% too narrow, by our tests."], "caution": "The crystal's structure or ground state is in some doubt; see the notes after the results.", "values": {"highest_mode_slope_cm-1_per_GPa": 6.5, "highest_mode_gruneisen_parameter": 0.57, "least_gruneisen_parameter_of_modes_from_50_cm-1": 0.21, "modes": [{"frequency_cm-1": 158, "symmetry": "Eu", "allowed_in": "infrared", "gruneisen_parameter": 0.7, "slope_cm-1_per_GPa": 3.7, "kinetic_energy_and_motion": "S 74%, Hf 26%"}, {"frequency_cm-1": 264, "symmetry": "Eg", "allowed_in": "Raman", "gruneisen_parameter": 0.34, "slope_cm-1_per_GPa": 3.0, "kinetic_energy_and_motion": "S 100%"}, {"frequency_cm-1": 310, "symmetry": "A2u", "allowed_in": "infrared", "gruneisen_parameter": 0.21, "slope_cm-1_per_GPa": 2.2, "kinetic_energy_and_motion": "S 74%, Hf 26%"}, {"frequency_cm-1": 335, "symmetry": "A1g", "allowed_in": "Raman", "gruneisen_parameter": 0.57, "slope_cm-1_per_GPa": 6.5, "kinetic_energy_and_motion": "S 100%"}], "bulk_modulus_GPa": 30, "percent_change_of_axes_for_1_percent_of_volume": {"a": 0.12, "c": 0.75}}, "measured": ["Measured: bulk modulus 31.9 GPa."], "structure": {"cell": {"a": 3.63, "c": 5.88}, "sites": [["Hf", "1a", 0, 0, 0], ["S", "2d", "1/3", "2/3", 0.2446]], "relaxed_in": "r²SCAN+rVV10", "starting_structure": "a guess, made by putting other elements into another crystal's structure, and relaxing or resizing it with learned potentials"}, "ground_state": {"method": "r²SCAN+rVV10", "program": "dft", "energy_above_hull_meV_per_atom": 0, "magnetic_order": "none"}, "notes_on_the_results": {"notes": ["A separate calculation of its harmonic spectrum, by frozen waves, found no imaginary mode at its own wavevectors.", "The remaining notes are on the crystal's structure and ground state.", "The crystal's relaxation began in space group P-3m1 with 9 atoms in the primitive cell, and ended within 0.03 Å of a smaller cell in that group.", "Only estimates put some other structures of this formula higher, so one may still be lower. They rest on stored DFT results in the DFT code's r²SCAN, shifted by a fit to the scale of the DFT code's r²SCAN+rVV10. Only the shift depends on structures that a learned potential relaxed."]}, "run_times": {"this_property": ["r²SCAN+rVV10 relaxation in a fixed cell, 5 runs (3 atoms, 700 k-points): from 6 s (1 step) to 9 s (3 steps) on 4 vCPUs (AMD EPYC), summing to 39 s.", "r²SCAN+rVV10 finite-difference Γ-point phonons with their ground state, 3 runs (3 atoms, 288 k-points): 26 s each on 4 vCPUs (Intel Xeon), summing to 78 s.", "Together these used 7.8 vCPU-minutes."]}}